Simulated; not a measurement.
{"formula": "AgSbO3", "space_group": "Fd-3m", "property": "relaxed structure and ground state", "method": {"name": "PBE+D3", "program": "dft", "in_general": "The crystal is relaxed with density functional theory in a plane-wave PAW code, using PBE+D3, with spin. That is PBE, a GGA functional, with the D3(BJ) correction for dispersion forces. DFT starts from a learned potential's guess (PET-MAD or PET-OMat) where that lies near the starting structure, and from the starting structure too where the guess goes far. A few collinear magnetic orders are tried wherever a moment survives, and the relaxation keeps the starting symmetry unless such an order lowers it. All this is at 0 K, for perfectly ordered crystals, without zero-point energy, spin–orbit coupling or a Hubbard U."}, "structure": {"origin_choice": 2, "cell": {"a": 10.353}, "sites": [["Ag", "16c", 0, 0, 0], ["Sb", "16d", 0.5, 0.5, 0.5], ["O", "48f", 0.4238, 0.125, 0.125]], "relaxed_in": "PBE+D3", "starting_structure": "a measured one from the Crystallography Open Database", "before_relaxation": {"space_group": "Fd-3m", "origin_choice": 2, "cell": {"a": 10.244}, "sites": [["Ag", "16c", 0, 0, 0], ["Sb", "16d", 0.5, 0.5, 0.5], ["O", "48f", 0.426, 0.125, 0.125]]}}, "values": {"volume_Å3_per_atom": 13.87, "density_g_per_cm3": 6.65, "formation_energy_eV_per_atom": -0.982, "band_gap_eV": 0.22, "least_direct_gap_eV": 0.22, "magnetic_order": "none"}, "measured": ["Measured at 298 K: a = 10.244 Å (Laurita et al., Inorganic Chemistry, 2013; COD 4336321). The relaxed volume is 3.2% larger. In the measured cell, the relaxed fractional coordinates put every atom within 0.03 Å of its measured place."], "notes_on_the_results": {"notes": ["Relaxed AgSbO₃: space group Fd-3m, 20 atoms in the primitive cell, 13.87 Å³ per atom, 6.65 g/cm³", "Neighbours: Ag has 6 O at 2.57 Å. Sb has 6 O at 1.99 Å [SbO₆ octahedron, angles 85 to 95°]. O has 2 Sb at 1.99 Å (133° apart) and 2 Ag at 2.57 Å. The shortest Ag–Ag distance is 3.66 Å, Ag–Sb 3.66 Å and Sb–Sb 3.66 Å.", "Formation energy: −0.982 eV per atom, from fcc Ag (space group Fm-3m), rhombohedral Sb (space group R-3m) and O₂ molecules.", "Magnetism: no moments. No lower state came from starting with parallel or opposed spins.", "Band gap (PBE+D3): 0.22 eV, direct, at Γ. The valence bands are as high at L, to within 0.01 eV."]}, "run_times": {"this_calculation": ["PBE+D3 single point, 5 runs (20 atoms): from 6 s (4×4×4 k-mesh, light settings) to 16 s (4×4×4 k-mesh, spin-polarised, light settings) on 4 vCPUs (AMD EPYC), summing to 56 s.", "PBE+D3 relaxation, 2 runs (20 atoms): 10 s (5×5×5 k-mesh, 2 steps) and 12 s (4×4×4 k-mesh, 7 steps) on 4 vCPUs (AMD EPYC).", "PBE+D3 single point with band energies, 2 runs (20 atoms, 5×5×5 k-mesh): 11 s (bands at 12 k-points) and 15 s (bands at 33 k-points) on 4 vCPUs (AMD EPYC).", "s-dftd3, D3 dispersion energies at several volumes (20 atoms): 1 s on 4 vCPUs (Intel Xeon).", "Together these used 7.0 vCPU-minutes."]}}